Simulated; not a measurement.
{"formula": "LaY2Se3", "space_group": "Immm", "property": "Bader charges", "method": {"name": "r²SCAN+rVV10, with Bader's analysis of the density", "program": "our DFT code", "known_error": "In our tests on over 100 crystals, our DFT code's and VASP's mean charges of an element differed by 0.01 e in the median, and by about 0.3 e at most, in perchlorates, where our DFT code's match a calculation with all the electrons."}, "notes": ["Sites are numbered by element in the order of the structure's list, and are given only where an element's atoms differ by 0.05 e or more.", "A Bader charge is not an oxidation state: in a salt it's usually smaller, and in an alloy it also counts how the atoms share the space.", "Our own script averages the atoms' charges, and gives any maximum of the density on a bond between two like atoms of a non-metal or metalloid to those atoms.", "Electrons between the atoms, as in an electride, count as an atom's unless the density has a maximum there."], "values": {"mean_charges_e": {"La": 1.45, "Y": 1.71, "Se": -1.63}, "charges_of_unlike_sites_e": {"Se1": -1.68, "Se2": -1.6}, "mean_basin_volumes_Å3": {"La": 22.8, "Y": 16.4, "Se": 31.7}}, "structure": {"cell": {"a": 4.111, "b": 5.87, "c": 12.487}, "sites": [["La", "2a", 0, 0, 0], ["Y", "4i", 0, 0, 0.3387], ["Se", "2d", 0.5, 0, 0.5], ["Se", "4j", 0.5, 0, 0.1782]], "relaxed_in": "r²SCAN+rVV10", "starting_structure": "a calculated one from the Alexandria database"}, "ground_state": {"method": "r²SCAN+rVV10", "program": "our DFT code", "energy_above_hull_meV_per_atom": 18, "magnetic_order": "none"}, "notes_on_the_results": {"notes": ["The remaining notes are on the crystal's structure and ground state.", "The crystal lies 18 meV per atom above another structure of this formula, one from OQMD in space group P-3m1."]}, "run_times": {"this_property": ["Our DFT code, r²SCAN+rVV10 single point with Bader charges (6 atoms, 560 k-points): 23 s on 4 vCPUs (AMD EPYC)."]}}